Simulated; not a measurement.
{"formula": "NiRuIr2", "space_group": "P4/mmm", "property": "Mössbauer parameters", "of": {"nucleus": "193Ir"}, "method": {"name": "r²SCAN", "program": "dft", "known_error": "These runs use the DFT code's usual PAW data, as the ground state did."}, "notes": ["The hyperfine field rests on the calculated magnetic order, leaves out its orbital and dipolar parts, which can be as large, and isn't given as a value. It has hardly been tested at this nucleus, and may be several times off.", "Spin–orbit coupling is left out, which can move the gradients at and beside Ir. In our tests it moved some heavy elements' by next to nothing, and Bi's in Bi₂Se₃ by over half.", "The gradients are those of the magnetic state, whose order, uneven filling of the orbitals or slight distortion can give a site a gradient or an asymmetry that the structure's symmetry forbids.", "The remaining notes are on the crystal's structure and ground state.", "r²SCAN can give a metal moments that are too large, or that the real one lacks, and can choose the wrong order."], "values": {"sites": {"Ir": {"isomer_shift_mm_per_s": 0.66, "quadrupole_splitting_mm_per_s": 1.04, "Vzz_1e21_V_per_m2": 6.71, "asymmetry": 0, "Vzz_axis": "along c", "contact_hyperfine_field_T": null}}}, "structure": {"cell": {"a": 2.687, "c": 7.301}, "sites": [["Ni", "1a", 0, 0, 0], ["Ru", "1b", 0, 0, 0.5], ["Ir", "2h", 0.5, 0.5, 0.2432]], "relaxed_in": "r²SCAN", "starting_structure": "a calculated one from the Alexandria database"}, "ground_state": {"method": "r²SCAN", "program": "dft", "energy_above_hull_meV_per_atom": 40, "magnetic_order": "ferromagnetic"}, "notes_on_the_results": {"notes": ["The parameters are for atoms at rest. Velocities are for the γ ray of 73 keV. The splitting has the sign of eQVzz, for the ground level's tabulated quadrupole moment Q of +751 mb (Stone, IAEA, INDC(NDS)-0833, 2021).", "At Ir the calculation gives a contact hyperfine field of −12.7 T, counted as positive along the crystal's net spin moment.", "By Löwdin's projections in the DFT code, Ir's d orbitals hold 7.90 electrons, and dxy + dx²−y² − (dxz + dyz)/2 − dz² is −0.05, with z along the axis of Vzz. These counts move charge from anions to cations, so they compare only between sites with like neighbours, and to about 0.03 electron. A positive imbalance makes Vzz more positive, but uneven p orbitals, which aren't counted, often outweigh it.", "The isomer shift is against Ir metal, from the density at the nucleus by a straight line that is fitted to the measured shifts of 7 sites. So few sites make the known error itself unsure, and five of them are complex ions, which we calculated in salts of our own choice."]}, "run_times": {"this_property": ["r²SCAN single point with electric field gradients (4 atoms, 18,502 k-points, spin-polarised): 55 s on 16 vCPUs (Intel Xeon).", "r²SCAN single point with electric field gradients on a coarser k-mesh as a check (4 atoms, 7,200 k-points, spin-polarised): 92 s on 4 vCPUs (Intel Xeon).", "r²SCAN single point (4 atoms, 3,888 k-points, spin-polarised): 3.5 min on 4 vCPUs (Intel Xeon).", "Together these used 35 vCPU-minutes."]}}